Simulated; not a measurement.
{"formula": "LuAgSn", "space_group": "P-62m", "property": "surface energy and work function", "of": {"face": "(1 1 -2 1)", "terminations": ["2 Sn, with 2 Lu at 0.19 Å beneath it as cut", "AgSn, with Lu at 0.40 Å beneath it as cut"]}, "method": {"name": "r²SCAN on a slab", "program": "dft", "known_error": "In our r²SCAN tests, work functions were 0.2 eV too low on average and up to 0.7 (37 faces of 16 crystals), and five elements' mean surface energies within 21% of measurement; compounds' are untested."}, "notes": ["The surface stress is rough: in our test on one face of a metal, it went from 0.8 to 1.9 N/m with the mesh and the thickness.", "The cut breaks 12.5 Lu–Ag (3.22 to 3.51 Å), 9.7 Lu–Sn (3.09 to 3.14 Å), 6.9 Ag–Sn (2.79 to 2.85 Å), 5.5 Lu–Lu (3.74 Å) and 2.8 Ag–Ag (3.11 Å) bonds per nm², for the two new faces together.", "The slab's two sides differ, so its energy and stress are their means, and any pair of numbers is in the order of the terminations.", "The slab is bare and stoichiometric. A learned potential (PET-OMat) chose its cut and starting positions, from which r²SCAN relaxed it, with its middle held. A reconstruction may have been missed, and no other thickness was tried.", "The values leave out spin–orbit coupling.", "The remaining notes are on the crystal's structure and ground state.", "A real form can lie above another if it is made at high pressure or temperature. DFT can also misrank two forms, as r²SCAN puts rutile above anatase, and hcp Co above bcc."], "values": {"mean_surface_energy_J_per_m2": 1.1, "work_function_eV": [4.22, 3.99], "mean_tensile_surface_stress_averaged_over_directions_N_per_m": 0.8, "outer_atoms_move_out_from_slab_middle_A": [{"Sn": 0.17}, {"Sn": 0.09, "Ag": -0.29}]}, "structure": {"cell": {"a": 7.272, "c": 4.426}, "sites": [["Lu", "3f", 0.4312, 0, 0], ["Ag", "3g", 0.7535, 0, 0.5], ["Sn", "1a", 0, 0, 0], ["Sn", "2d", "1/3", "2/3", 0.5]], "relaxed_in": "r²SCAN", "starting_structure": "a calculated one from the Materials Project", "slab": {"atoms": 36, "thickness_A": 11.2, "surface_cell": {"a": 8.51, "b": 8.51, "gamma": 95.4}}}, "ground_state": {"method": "r²SCAN", "program": "dft", "energy_above_hull_meV_per_atom": 15, "magnetic_order": "none"}, "notes_on_the_results": {"notes": ["The remaining notes are on the crystal's structure and ground state.", "The crystal lies 15 meV per atom above another structure of this formula, one from the Materials Project in space group P6_3mc."]}, "run_times": {"this_property": ["The learned potential PET-OMat, first guess at the structure, which DFT may not use (9 atoms): 14 s on 4 vCPUs (AMD EPYC).", "The learned potential PET-OMat, screening and relaxations of candidate slabs, 4 runs (at most 112 atoms): from 60 s (1 face) to 8.1 min (11 faces) on 16 vCPUs (AMD EPYC), summing to 12 min.", "r²SCAN relaxation in a fixed cell, 5 runs (cell with vacuum): from 26 s (27 atoms, 25 k-points, 4 steps) to 6.6 min (54 atoms, 25 k-points, 5 steps) on 16 vCPUs, summing to 11 min.", "r²SCAN single point, 6 runs: from 35 s (27 atoms, 64 k-points, cell with vacuum) to 4.8 min (54 atoms, 56 k-points, cell with vacuum) on 16 vCPUs (Intel Xeon), summing to 12 min.", "r²SCAN single point, 3 runs (9 atoms): from 64 s (960 k-points) to 4.5 min (1,176 k-points) on 4 vCPUs (Intel Xeon), summing to 9.8 min.", "Together these used 10 vCPU-hours.", "These runs were for 5 cuts of its faces together."]}}